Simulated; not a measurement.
{"formula": "Pt2SnSe6", "space_group": "C2/m", "property": "dielectric response", "method": {"name": "r²SCAN perturbation theory for the field, and r²SCAN+rVV10 finite displacements for the vibrations, at 0 K", "program": "dft", "known_error": "In our tests against measurements, in r²SCAN, electronic permittivities over 5, in transition metals' compounds, were typically 16% too high (12 crystals), and static ones under 20 in those compounds were 13% off (10, mostly measured at room temperature)."}, "notes": ["In our tests on crystals that have gaps under 1.5 eV and no Pb or Bi, the electronic permittivity was up to 40% off.", "The indices and the reflectance, at normal incidence, hold well below the gap and above the vibrations, and the polarisability is by Clausius and Mossotti's relation. A single permittivity is a mean over directions, and the single index and the reflectance follow from the mean electronic permittivity. The principal indices are listed lowest first, and the birefringence is their spread.", "Tensors have x along a and y in the plane of a and b, and a Born tensor is that of the atom at its site's listed position, with a row for each direction of the field. An element's sites are numbered in the structure's order.", "The listed frequencies are harmonic, at Γ and transverse, with each degenerate set given once. Stability away from Γ wasn't calculated.", "The values leave out spin–orbit coupling."], "caution": "Some of these results are doubtful; see the notes after them.", "values": {"static_permittivity": 15.6, "electronic_permittivity": 12.6, "ionic_permittivity": 2.97, "refractive_index": 3.55, "principal_refractive_indices": [3.0, 3.71, 3.871], "birefringence": 0.871, "reflectance_below_the_gap": 0.314, "electronic_polarisability_Å3_per_formula_unit": 40.1, "static_permittivity_tensor": [[9.72, 0, 1.64], [0, 19.5, 0], [1.64, 0, 17.5]], "electronic_permittivity_tensor": [[9.23, 0, 1.01], [0, 15.0, 0], [1.01, 0, 13.5]], "born_charges_e": [{"site": "Pt", "mean": 0.91, "tensor": [[-0.32, 0, 0.2], [0, 2.27, 0], [0.25, 0, 0.78]]}, {"site": "Sn", "mean": 4.16, "tensor": [[2.11, 0, 1.07], [0, 4.64, 0], [1.5, 0, 5.72]]}, {"site": "Se1", "mean": -1.08, "tensor": [[-0.14, 0, -0.13], [0, -2.17, 0], [-0.54, 0, -0.93]]}, {"site": "Se2", "mean": -0.32, "tensor": [[0.17, 0, -0.07], [0, -0.88, 0], [-0.1, 0, -0.24]]}, {"site": "Se3", "mean": -1.59, "tensor": [[-0.76, 0, -0.53], [0, -1.53, 0], [-0.37, 0, -2.47]]}], "infrared_active_frequencies_cm-1": [64, 72, 124, 160, 175, 176, 190, 198, 215, 223, 224, 238], "permittivity_that_each_adds": [0.06, 0.54, 0.51, 0.66, 0.0, 0.23, 0.33, 0.01, 0.3, 0.21, 0.11, 0.0], "other_optical_frequencies_cm-1": [70, 81, 125, 134, 166, 175, 184, 193, 205, 207, 214, 222], "highest_polar_longitudinal_frequency_cm-1": 238}, "structure": {"cell": {"a": 11.86, "b": 3.745, "c": 10.378, "beta": 113.6}, "sites": [["Pt", "4i", 0.3312, 0, 0.6642], ["Sn", "2a", 0, 0, 0], ["Se", "4i", 0.0136, 0, 0.2655], ["Se", "4i", 0.3229, 0, 0.4195], ["Se", "4i", 0.3217, 0, 0.9018]], "relaxed_in": "r²SCAN+rVV10", "starting_structure": "a guess, made by putting other elements into another crystal's structure, and relaxing or resizing it with learned potentials"}, "ground_state": {"method": "r²SCAN+rVV10", "program": "dft", "energy_above_hull_meV_per_atom": 1, "magnetic_order": "none"}, "notes_on_the_results": {"notes": ["Light that passes straight through the layers has indices of 3.709 and 3.871, which differ by 0.162. The least direct gap is only 1.23 eV in r²SCAN+rVV10, whose gaps are usually too narrow, so the electronic permittivity and the figures that grow with it may be too large. In our tests r²SCAN's ε∞ was 7% above measurement in GaAs, but 29% in Cu₂O, whose band edge has d states.", "For a field straight across the layers the static permittivity is 9.39. Of the 2.97 that the ions add to the mean permittivity, 0.66 comes from the vibration at 160 cm⁻¹ (kinetic energy 61% Se and 39% Sn), 0.54 from that at 72 cm⁻¹ (44% Se, 43% Sn and 13% Pt) and 0.51 from that at 124 cm⁻¹ (49% Se and 42% Sn). The polar vibrations' mean frequency, weighted by what each adds and taken over inverse squares, is 122 cm⁻¹. That leaves out those under 72 cm⁻¹, which together add only 0.06.", "The lowest optical vibration's kinetic energy is 51% Se, 36% Sn and 14% Pt, and the highest one's 53% Se and 38% Pt.", "The structure's symmetry forbids piezoelectricity.", "The remaining notes are on the crystal's structure and ground state.", "At its size, the gap in r²SCAN+rVV10 is typically 20 to 40% too narrow, by our tests, and can be under half the real one."]}, "run_times": {"this_property": ["r²SCAN+rVV10 finite-difference Γ-point phonons with their ground state (9 atoms, 120 k-points): 87 s on 16 vCPUs (AMD EPYC).", "r²SCAN DFPT permittivity and Born charges with their ground state (9 atoms, 120 k-points, further k-points of its own for the field's response): 74 s on 16 vCPUs (AMD EPYC).", "Together these used 43 vCPU-minutes."]}}